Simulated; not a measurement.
{"formula": "Sc3Ni7Zn2", "space_group": "R-3m", "property": "plasma frequency and Fermi velocity", "method": {"name": "r²SCAN", "program": "The DFT code and BoltzTraP2 26.3.1", "known_error": "In our tests on 28 metals, its plasma frequencies missed the measured ones by 13% in the median and were mostly too high, most of all in the magnets Fe and FeSn, at 1.7 and 2.6 times the measured."}, "notes": ["BoltzTraP2 interpolated the bands from 396 irreducible k-points. The sums over the Fermi surface are at 300 K, without spin–orbit coupling. The plasma frequency is Drude's, unscreened. All electrons are taken to have one mean free path λ, which isn't calculated. Correlations that make electrons heavier are left out."], "values": {"plasma_frequency_eV": 2.81, "rms_fermi_velocity_1e5_m_per_s": 2.82, "resistivity_times_mean_free_path_1e-16_ohm_m2": 18.5, "lowest_plasma_frequency_eV": 2.43, "highest_plasma_frequency_eV": 3.44, "resistivity_times_mean_free_path_along_best_axis_1e-16_ohm_m2": 13.2, "resistivity_times_mean_free_path_along_worst_axis_1e-16_ohm_m2": 23.1}, "structure": {"cell": {"a": 4.907, "c": 23.165}, "sites": [["Sc", "3a", 0, 0, 0], ["Sc", "6c", 0, 0, 0.1396], ["Ni", "3b", 0, 0, 0.5], ["Ni", "18h", 0.165, 0.835, 0.2484], ["Zn", "6c", 0, 0, 0.334]], "relaxed_in": "r²SCAN", "starting_structure": "a calculated one from the Alexandria database"}, "ground_state": {"method": "r²SCAN", "program": "dft", "energy_above_hull_meV_per_atom": 18, "magnetic_order": "none"}, "notes_on_the_results": {"notes": ["The plasma frequency is 2.43 eV in the ab plane and 3.44 along c, with a root mean square of 2.81. On their own k-mesh, these sums have 0.51 states per eV and atom at the Fermi level.", "The resistivity times λ is 23.1 × 10⁻¹⁶ Ω m² in the ab plane and 13.2 along c, with a harmonic mean of 18.5."]}, "run_times": {"this_property": ["r²SCAN single point with band energies (12 atoms, 256 k-points, bands at 58 k-points): 24 s on 4 vCPUs (AMD EPYC).", "r²SCAN single point with band energies, 4 runs (12 atoms, 256 k-points): from 14 s (bands at 144 k-points) to 28 s (bands at 320 k-points) on 16 vCPUs (AMD EPYC), summing to 75 s.", "BoltzTraP2, band interpolation and Boltzmann transport, 3 runs (12 atoms, 10 bands): from 3 s (144 irreducible k-points) to 5 s (396 irreducible k-points) on 4 vCPUs (AMD EPYC), summing to 12 s.", "Together these used 22 vCPU-minutes."]}}